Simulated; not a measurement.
{"property": "capture of carriers at a defect's level", "host": "wurtzite GaN", "formula": "GaN", "space_group": "P6_3mc", "defect": "Sn on a site of Ga next to a vacancy of Ga", "symbol": "Sn_Ga–v_Ga", "level": "(0/-1)", "series": ["Capture at the levels of Sn_Ga–v_Ga in wurtzite GaN", "Capture at the (0/-1) level of Sn_Ga in wurtzite GaN, alone and with a neighbouring defect", "Capture at the (0/-1) level of v_Ga in wurtzite GaN, alone and with a neighbouring defect"], "method": "Every value is calculated by DFT, and not measured, in our plane-wave PAW DFT code. Each is under its method's name: the screened hybrid HSE06; DD-r²SCAN, which is r²SCAN with a share of 1/ε∞ = 0.184 of unscreened exact exchange; the middle-range hybrid HISS; or plain r²SCAN, whose gap is too narrow. The cell has 156 sites, on r²SCAN's lattice, with one mean-value k-point and smooth cutoffs centred on 480 eV (HSE06 and HISS) and 510 eV (DD-r²SCAN and r²SCAN). Each charge's start came from a search of many sites, shapes and spins in r²SCAN and HSE06, on an earlier build. HSE06 relaxed those starts. To find two states that a downhill path joins, one charge's structure is then given the other charge and relaxed. Each method relaxed both states at those spins, and followed each along the line through the minima, with closed shells kept unpolarised. Lower electronic states were searched for at both minima's structures, and not at the other points. The points take a looser SCF tolerance than the default, which moved a test's energy by under 0.2 meV. Where the carrier leaves its orbital on the defect, the difference of the two curves is extended as a straight line. Levels have Kumagai and Oba's correction (Phys. Rev. B 89, 195205), and count from that method's own band edges. The ions beyond the cell are added, as a second vibration that a point charge displaces, to the relaxation energies, Huang–Rhys factors, light, barriers and cross-sections. Cross-sections follow Alkauskas, Yan and Van de Walle (Phys. Rev. B 90, 075202), on each method's anharmonic curves. All take HSE06's electron–phonon coupling with the bands within 26 meV of the edge, uncorrected for the cell's charge, and a point charge's Sommerfeld factor at HSE06's harmonic mean mass. That analysis is by our own code. There is no spin–orbit coupling, dispersion term, vibrational entropy or narrowing of the gap by vibrations.", "lab_check": {"result": "This kind missed most of the marks that were set before it was compared with measurements. Only its levels passed. The figures are HSE06's, mostly for Si, Ge and GaN, and no gate oxide or silicon nitride was checked.", "levels": "Passed in HSE06 and DD-r²SCAN, and missed in the other two. 55 of 57 were found, and missed by 0.13 eV on average (10% of the gap), and by up to 0.67. DD-r²SCAN's missed by 0.13, HISS's by 0.18 and r²SCAN's by 0.28. Differences within a host missed by 0.14 eV, which is 90% of their mean size, though those over 0.2 eV had the right sign in 93% of pairs. The only three in oxides (Ga₂O₃ and ZnO) were all about 0.4 eV too shallow (34 to 71% of their depth). HSE06's gaps of GaN and AlN are 8% too narrow, and the other hybrids' 5 to 16% too wide. Oxides' gaps may be further off.", "relaxation_energies": "Missed. 20 were too large by 0.17 eV on average (53% of the measured mean), as an offset and not a factor, and the other hybrids' were larger still. In GaN about 0.07 eV of that comes from how the measured ones are defined. Changes within a host were good to 28%, and those over 0.1 eV had the right sign in 96% of pairs. Ten phonon energies were 37% too low, largely as they leave out the ions beyond the cell.", "light": "Missed. All 16 energies were too low, by 0.45 eV on average (17%; DD-r²SCAN's missed by 12% and HISS's by 11%) and by up to 1.3 in ZnO, though changes over 0.2 eV within a host all had the right sign. Ten widths in GaN were within 11% on average, but their order was unreliable.", "cross_sections": "Missed badly. 30 of 44 got a value. The 16 that release under three times their relaxation energy were off by a median factor of 10, and by up to 10⁵. The other 14 were off by a median factor of about 6,000, and by up to 10¹⁰ or more, nearly all too low, as were all 7 at attractive centres.", "barriers": "Missed. The cross-sections' own had a value for only 11, which missed by 0.02 eV on average, or as much as their size. Of the 16 classical barriers on the curves, 8 were under 0.1 eV, and the rest were 0.12 to 2.3 eV. So a high barrier or a small cross-section here doesn't show that the real capture is slow."}, "known_error": "A random sample, of 69 levels of 25 defects, was repeated in HSE06 in a cell about twice as large, at one k-point. In gaps over 2 eV the levels moved by 0.3% of the gap on average, the relaxation energies by 1.5% of their mean and the barriers by 5% of theirs. In narrower gaps those were 1.3%, 7% and 27%, the last mostly in a few cases. Cross-sections typically moved under twofold, but at worst by over 10⁵ (in Ge). By the later, fuller set of those repeats, about one in nine distances between the minima, and one in seven Huang–Rhys factors, moved by 10% or more. Searching 26 crossings in all coordinates changed their barriers by about 20% of their mean, and lowered 5 by over 0.1 eV. In a small cell, VASP's HSE06 repeated 172 sums of the two relaxation energies to 0.3% of their mean in the wider gaps, and to 0.5% in the narrower. In one more it ended in another electronic state, and was 55% higher. A barrier that rests on an extended curve is rough. Searching 61 defects again, with three times the random moves, found a lower state at 7 of their 183 stable charges (4%).", "definitions": "Q is the mass-weighted distance along the straight line from the higher charge's minimum (x = 0) to the lower's (x = 1). A charge's relaxation energy is its energy at the other's structure above its own minimum. Its phonon energy is from the cell's curvature along Q about that minimum, and its Huang–Rhys factor counts the phonons in its relaxation. A barrier on the curves is the least classical energy at which the two states meet, with the carrier at its band's edge. Tunnelling or a crossing off the line can make a real activation energy far lower, and a repulsive centre's field adds to it. Marcus's is (released − λ)²/4λ, for the mean relaxation energy λ, where the two are within twofold. A capture is inverted if it releases more than the final charge's relaxation energy. Light's energies are vertical ones, between the level and that band's edge. They're given where they lie in the gap and both charges keep the carrier on the defect, and don't show that it glows. A width is at half height, for a Gaussian. It takes one vibration along the line for all those in the cell, and so is narrower than they would give wherever soft and stiff ones both take part. A cross-section is for direct capture by many phonons alone, into one final structure, and is the coefficient over √(3kT/m), with the density-of-states mass. It leaves out capture through excited or hydrogen-like states, other vibrations, Auger capture and light, so a real one can be far larger. The carrier is taken to be in its band, though many oxides trap holes by themselves. A host's atom between the sites, with an empty site beside it, has sometimes just swung aside by about 1 Å, with its bonds whole. A small v is a vacancy.", "notes_with_values_in_HSE06_unless_they_name_another_method": ["Some of these results are doubtful; see the notes after them."], "band_gap_eV": {"HSE06": 3.21, "DD-r²SCAN": 3.69, "HISS": 4.06, "r²SCAN": 2.36}, "level_above_valence_band_eV": {"HSE06": 1.53, "DD-r²SCAN": 1.83, "HISS": 1.98, "r²SCAN": 1.02}, "distance_between_the_minima_u½Å": {"HSE06": 1.72, "DD-r²SCAN": 1.73, "HISS": 1.76, "r²SCAN": 1.45}, "longest_move_of_an_atom_Å": {"HSE06": 0.11, "DD-r²SCAN": 0.11, "HISS": 0.11, "r²SCAN": 0.09}, "part_of_each_relaxation_energy_from_ions_beyond_the_cell_eV": 0.14, "states": [{"charge": 0, "net_spin_μB": 2, "structure_in_HSE06": "One Sn lies on a 4-fold site of Ga, with 4 N at 1.98 to 2.11 Å. A 4-fold site of Ga is empty, 3.03 Å from the Sn.", "relaxation_energy_eV": {"HSE06": 0.58, "DD-r²SCAN": 0.63, "HISS": 0.71, "r²SCAN": 0.41}, "phonon_energy_meV": {"HSE06": 36, "DD-r²SCAN": 37, "HISS": 39, "r²SCAN": 34}, "Huang_Rhys_factor": {"HSE06": 14.0, "DD-r²SCAN": 15.0, "HISS": 16.0, "r²SCAN": 9.5}}, {"charge": -1, "net_spin_μB": 1, "structure_in_HSE06": "One Sn lies on a 4-fold site of Ga, with 4 N at 1.96 to 2.11 Å. A 4-fold site of Ga is empty, 3.04 Å from the Sn.", "relaxation_energy_eV": {"HSE06": 0.59, "DD-r²SCAN": 0.65, "HISS": 0.74, "r²SCAN": 0.37}, "phonon_energy_meV": {"HSE06": 38, "DD-r²SCAN": 39, "HISS": 41, "r²SCAN": 34}, "Huang_Rhys_factor": {"HSE06": 13.0, "DD-r²SCAN": 15.0, "HISS": 16.0, "r²SCAN": 8.3}}], "electron_capture": {"reaction": "Sn_Ga–v_Ga(0) + e⁻ → Sn_Ga–v_Ga(-1)", "centre": "neutral", "energy_released_eV": {"HSE06": 1.69, "DD-r²SCAN": 1.86, "HISS": 2.08, "r²SCAN": 1.34}, "barrier_rests_on_an_extended_curve_in": "HSE06, DD-r²SCAN, HISS and r²SCAN", "barrier_on_the_curves_eV": {"HSE06": "0.4 to 1.0, by where the extension begins"}, "Marcus's_barrier_eV": {"HSE06": 0.52, "DD-r²SCAN": 0.59, "HISS": 0.64, "r²SCAN": 0.57}, "emitted_light_eV": {"HSE06": 1.1, "DD-r²SCAN": 1.21, "HISS": 1.34, "r²SCAN": 0.97}, "its_width_at_0_K_eV": {"DD-r²SCAN": 0.41, "HISS": 0.45, "r²SCAN": 0.31}, "absorbed_light_that_frees_the_carrier_eV": {"HSE06": 2.27, "DD-r²SCAN": 2.49, "HISS": 2.79, "r²SCAN": 1.75}, "doubts_on_the_cross_section": "The coupling along the line is very weak, as it is where symmetry forbids it, so other vibrations, or a band just past the edge, may carry the capture.", "direct_multiphonon_cross_section_at_300_K_cm²": {"DD-r²SCAN": 1.2e-23, "HISS": 7.3e-24, "r²SCAN": 5.7e-24}, "its_range_among_the_hybrids_in_decades": 0.2, "in_HSE06": {"coupling_eV_per_u½Å": 0.0007, "coupling_taken_at": "Sn_Ga–v_Ga(-1)", "Sommerfeld_factor_at_300_K": 1.0}}, "hole_capture": {"reaction": "Sn_Ga–v_Ga(-1) + h⁺ → Sn_Ga–v_Ga(0)", "centre": "attractive", "energy_released_eV": {"HSE06": 1.53, "DD-r²SCAN": 1.83, "HISS": 1.98, "r²SCAN": 1.02}, "barrier_rests_on_an_extended_curve_in": "HSE06, DD-r²SCAN, HISS and r²SCAN", "Marcus's_barrier_eV": {"HSE06": 0.38, "DD-r²SCAN": 0.55, "HISS": 0.54, "r²SCAN": 0.25}, "emitted_light_eV": {"HSE06": 0.94, "DD-r²SCAN": 1.2, "HISS": 1.27, "r²SCAN": 0.61}, "its_width_at_0_K_eV": {"HSE06": 0.38, "DD-r²SCAN": 0.4, "HISS": 0.44, "r²SCAN": 0.34}, "absorbed_light_that_frees_the_carrier_eV": {"HSE06": 2.11, "DD-r²SCAN": 2.48, "HISS": 2.72, "r²SCAN": 1.4}, "doubts_on_the_cross_section": "An attractive centre often captures much faster through its hydrogen-like states.", "direct_multiphonon_cross_section_at_300_K_cm²": {"HSE06": 7.3e-18, "DD-r²SCAN": 2.4e-19, "HISS": 1.6e-19, "r²SCAN": 2.2e-16}, "its_range_among_the_hybrids_in_decades": 1.7, "in_HSE06": {"coupling_eV_per_u½Å": 0.053, "coupling_taken_at": "Sn_Ga–v_Ga(-1)", "Sommerfeld_factor_at_300_K": 12.0, "coefficient_at_300_K_cm³_per_s": 7.3e-11, "cross_section_cm²": {"150 K": 3.7e-18, "450 K": 2e-17}, "its_activation_energy_near_300_K_eV": 0.05}}, "agreement_between_methods": {"the_level_lies": {"in the gap's lower half": "HSE06, DD-r²SCAN, HISS and r²SCAN"}, "the_lower_barrier_on_the_curves_is": {"the electron's": "DD-r²SCAN and HISS", "the hole's": "r²SCAN"}, "the_electron's_capture_is": {"inverted": "HSE06, DD-r²SCAN, HISS and r²SCAN"}, "the_hole's_capture_is": {"inverted": "HSE06, DD-r²SCAN, HISS and r²SCAN"}, "range_of_λ_among_the_hybrids_as_percent_of_its_mean": 21}, "atoms_in_HSE06": {"orbital_that_takes_the_carrier": "By Löwdin's projections at x = 0.5 and one k-point, which can make like atoms differ, it has 67% on N7 (mostly p), and 4% on the half of the atoms that is furthest from the defect.", "bonds_and_near_distances_that_change_most_Å_from_0_to_-1": ["N7–N6 3.629 → 3.539", "Ga1–N7 1.934 → 1.852", "N7–Ga3 1.925 → 1.848", "Ga2–N7 1.923 → 1.851", "N1–N4 3.394 → 3.451", "N7–N4 3.517 → 3.473", "Ga1–N8 1.923 → 1.965", "Ga2–N10 1.956 → 1.992", "Ga3–N9 1.933 → 1.969"], "shortest_distances_between_a_vacancy's_neighbours_Å": ["N–N 3.39 → 3.36 (3.18 in the perfect crystal)", "N–N 3.39 → 3.43 (3.18 in the perfect crystal)", "N–N 3.39 → 3.45 (3.18 in the perfect crystal)", "N–N 3.52 → 3.47 (3.18 in the perfect crystal)", "N–N 3.52 → 3.54 (3.18 in the perfect crystal)", "N–N 3.63 → 3.54 (3.18 in the perfect crystal)"], "columns": "atom | place at x = 0, in Å from the defect's middle | move to x = 1, in Å | moments at x = 0 and 1, in μB | Bader charges likewise", "nearest_atoms": ["Sn1 | 0.00 0.88 1.24 | 0.00 0.01 0.00 | 0.00 0.00 | 2.08 2.08", "N1 | 0.00 -1.04 0.77 | -0.02 0.01 0.05 | 0.03 0.01 | -1.60 -1.61", "N2 | -1.67 1.92 0.68 | -0.01 0.01 0.00 | 0.00 0.00 | -1.67 -1.67", "N3 | 1.67 1.92 0.68 | 0.00 0.00 0.00 | 0.00 0.00 | -1.67 -1.67", "N4 | 0.00 1.08 -1.88 | -0.01 0.04 0.00 | 0.04 0.01 | -1.65 -1.66", "N5 | 0.00 0.96 3.34 | 0.00 0.01 0.01 | 0.00 0.00 | -1.68 -1.69", "N6 | -1.81 -1.93 -1.96 | 0.00 0.00 0.00 | 0.76 0.75 | -1.21 -1.21", "N7 | 1.81 -1.93 -1.96 | -0.09 0.04 0.03 | 0.76 0.02 | -1.21 -1.65", "Ga1 | 1.58 -1.79 -3.87 | 0.01 -0.01 0.10 | 0.03 0.00 | 1.70 1.69", "Ga2 | 3.21 -0.84 -1.21 | -0.08 -0.06 -0.04 | 0.03 0.00 | 1.70 1.69", "Ga3 | 1.58 -3.68 -1.20 | 0.02 0.08 -0.04 | 0.03 0.00 | 1.70 1.69", "N8 | 0.00 -0.87 -4.46 | 0.01 0.00 -0.01 | 0.01 0.01 | -1.67 -1.67", "N9 | 1.60 -3.68 0.73 | 0.00 0.00 -0.01 | 0.00 0.00 | -1.69 -1.69", "N10 | 4.79 -1.79 -1.87 | 0.02 0.00 0.01 | 0.03 0.00 | -1.68 -1.69"]}, "curves_in_HSE06": {"columns": "x | Q in u½Å | the cell's energy in eV above its own minimum, of Sn_Ga–v_Ga(0) | of Sn_Ga–v_Ga(-1). Brackets mark a point that the curve leaves out, as one charge's electrons are changing their state there or before it, and a dash one that wasn't obtained.", "points": ["-2.45 | -4.22 | 2.586 | –", "-1.78 | -3.06 | 1.390 | –", "-1.15 | -1.98 | 0.594 | –", "-0.55 | -0.95 | 0.139 | (0.686)", "0.00 | 0.00 | 0.000 | (0.444)", "0.25 | 0.43 | 0.029 | 0.273", "0.50 | 0.86 | 0.114 | 0.125", "0.75 | 1.29 | 0.253 | 0.032", "1.00 | 1.72 | 0.441 | 0.000", "1.53 | 2.63 | (0.852) | 0.147", "2.06 | 3.54 | – | 0.607", "2.59 | 4.47 | – | 1.405", "3.16 | 5.43 | – | 2.603"]}, "host_crystal": {"primitive_cell_Å": ["3.1839 0.0000 0.0000", "-1.5920 2.7574 0.0000", "0.0000 0.0000 5.1846"], "supercell_matrix": [[3, -1, 1], [-2, -3, 2], [1, -2, -2]], "nearest_image_Å": 12.6, "means_over_directions_in_r²SCAN": {"optical_permittivity": 5.43, "static_permittivity": 9.95, "mean_longitudinal_optical_phonon_meV": 91}, "masses_of_one_band_and_valley_in_HSE06": {"electron": {"density_of_states": 0.2, "harmonic_mean": 0.2}, "hole": {"density_of_states": 1.4, "harmonic_mean": 0.51}}}, "notes_on_the_results": {"notes_with_values_in_HSE06_unless_they_name_another_method": ["In HSE06 the range of the electron's barrier includes an extension from a point at which two orbitals seem to mix, which tends to be too high.", "In HSE06 the carrier changes its orbital on the defect between the minima. The curves keep to one orbital, so barriers beyond that change are less sure.", "In r²SCAN the carrier moves to other atoms on the way to the conduction band, and the curves follow it. Its first orbital might give a lower barrier."]}, "run_times": ["HSE06 relaxation and search for lower electronic states in our DFT code, 3 runs (155 atoms): 22 to 28 s each on one H100.", "HSE06 in our DFT code: both charges' relaxations, the points of both curves, and the searches for lower electronic states (155 atoms): 185 s on one H100.", "HSE06 relaxation of the perfect supercell, and band edges in the primitive cell, in our DFT code (156 atoms): 19 s on one H200.", "HSE06 electron–phonon couplings with the band edges in our DFT code (155 atoms): 156 s on one H100.", "DD-r²SCAN in our DFT code: both charges' relaxations, the points of both curves, and the searches for lower electronic states (155 atoms): 226 s on one H100.", "DD-r²SCAN relaxation of the perfect supercell, and band edges in the primitive cell, in our DFT code (156 atoms): 17 s on one H200.", "HISS in our DFT code: both charges' relaxations, the points of both curves, and the searches for lower electronic states (155 atoms): 246 s on one H100.", "HISS relaxation of the perfect supercell, and band edges in the primitive cell, in our DFT code (156 atoms): 28 s on one H200.", "r²SCAN in our DFT code: both charges' relaxations, the points of both curves, and the searches for lower electronic states (155 atoms): 1,609 s on 32 vCPUs (AMD EPYC 9755).", "r²SCAN relaxation of the perfect supercell, and band edges in the primitive cell, in our DFT code (156 atoms): 12 s on one H200."]}